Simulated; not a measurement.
{"formula": "CsRbSr2As2", "space_group": "P4mm", "property": "Bader charges", "method": {"name": "r²SCAN+rVV10, with Bader's analysis of the density", "program": "our DFT code", "known_error": "In our tests on over 100 crystals, our DFT code's and VASP's mean charges of an element differed by 0.01 e in the median, and by about 0.3 e at most, in perchlorates, where our DFT code's match a calculation with all the electrons."}, "notes": ["A Bader charge is not an oxidation state: in a salt it's usually smaller, and in an alloy it also counts how the atoms share the space.", "Our own script averages the atoms' charges, and gives any maximum of the density on a bond between two like atoms of a non-metal or metalloid to those atoms.", "The remaining notes are on the crystal's structure and ground state.", "The gap in r²SCAN+rVV10 is typically 20 to 30% too narrow, by our tests."], "values": {"mean_charges_e": {"Cs": 0.67, "Rb": 0.74, "Sr": 1.34, "As": -2.04}, "mean_basin_volumes_Å3": {"Cs": 44.5, "Rb": 35.0, "Sr": 22.3, "As": 56.5}}, "structure": {"cell": {"a": 5.421, "c": 8.104}, "sites": [["Cs", "1a", 0, 0, 0], ["Rb", "1b", 0.5, 0.5, 0.2414], ["Sr", "2c", 0.5, 0, 0.6229], ["As", "1a", 0, 0, 0.4348], ["As", "1b", 0.5, 0.5, 0.8131]], "relaxed_in": "r²SCAN+rVV10", "starting_structure": "a calculated one from the Open Quantum Materials Database"}, "ground_state": {"method": "r²SCAN+rVV10", "program": "our DFT code", "energy_above_hull_meV_per_atom": 16, "magnetic_order": "none"}, "run_times": {"this_property": ["Our DFT code, r²SCAN+rVV10 single point with Bader charges (6 atoms, 150 k-points): 33 s on 4 vCPUs (Intel Xeon)."]}}